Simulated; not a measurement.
{"formula": "Nb3Cr3N", "space_group": "Fd-3m", "property": "dilute substitutional solute", "of": {"solute": "Mg"}, "method": {"name": "r²SCAN supercell, relaxed in a fixed cell and corrected for its strain", "program": "dft", "known_error": "In pure non-magnetic metals, plain r²SCAN missed 22 measured heats of solution by 0.13 eV on average and up to 0.5, 32 changes of volume by 0.6 Å³ and up to 3.8, with transition metals' the worst, and 18 bindings with a vacancy by 0.07 eV and up to 0.2, and all three heats at saturation were 0.3 to 0.7 eV too high; no compound was checked; no magnet was checked in this functional."}, "notes": ["One atom of Mg took the place of one of Nb or Cr or N in a ferrimagnetic supercell of 56 atoms that repeats every 8.1 Å, and the atoms were relaxed in the fixed cell. Each of four unlike sites was calculated.", "An element's sites are numbered in the order in which the structure lists them.", "The remaining notes are on the crystal's structure and ground state.", "r²SCAN can give a metal moments that are too large, or that the real one lacks, and can choose the wrong order.", "r²SCAN puts the magnetic metals Cr, Fe and Co too low in energy beside many of their compounds, so this crystal's energy above the hull may be too high."], "caution": "Some of these results are doubtful; see the notes after them.", "structure": {"origin_choice": 2, "cell": {"a": 11.461}, "sites": [["Nb", "48f", 0.4326, 0.125, 0.125], ["Cr", "16c", 0, 0, 0], ["Cr", "32e", 0.2039, 0.2039, 0.2039], ["N", "16d", 0.5, 0.5, 0.5]], "relaxed_in": "r²SCAN", "starting_structure": "a calculated one from the Materials Project"}, "values": {"replaces": "Nb", "heat_of_solution_from_its_element_eV": 1.15, "chemical_potential_of_the_replaced_atom_for_that_heat_from_its_element_eV": 0.0, "heat_of_solution_at_saturation_eV": 1.15, "change_of_volume_Å3_per_solute_atom": -0.9}, "ground_state": {"method": "r²SCAN", "program": "dft", "energy_above_hull_meV_per_atom": 107, "magnetic_order": "ferrimagnetic"}, "notes_on_the_results": {"notes": ["Its heat of solution on Nb is 1.15 eV, counted from hcp Mg (space group P6_3/mmc). By these energies the host lies above a mixture of other phases, and so can't grow in equilibrium. The conditions that those would set stand in for its growth, with a chemical potential, counted from the element at 0 K, of 0.00 eV for Nb. The heat would be 1.24 eV on Cr2, 1.45 eV on Cr1 and 4.84 eV on N. None of the compounds of Mg that were calculated would form first in that growth, so the heat at saturation is the same. The higher the heat at saturation, the less dissolves. The host lies 107 meV per atom above its competing phases of other formulas, and is taken as level with them for the chemical potentials, which is a convention: setting them by the host and some of those phases could move a heat by many times that much.", "With the Mg on Nb, relaxing moves the nearest atoms: 2 N by 0.05 Å outwards. The Mg stays on the site, and as nearest neighbours has 2 N at 2.21 Å. By the cell's stress and the host's bulk modulus, each atom of Mg would shrink the crystal by 0.9 Å³, or 6% of a mean atom's volume. The Mg has next to no moment. It changes the crystal's net moment by −1.10 μB.", "On Cr2 the Mg would change the volume by +3.7 Å³, and has 6 Cr at 2.57 to 2.65 Å and 6 Nb at 2.78 to 2.95 Å. On Cr1 it would change the volume by +3.7 Å³, and has 6 Cr at 2.56 Å and 6 Nb at 2.92 Å.", "With the Mg on N, a check fails. It changes the moments of atoms over 5.7 Å away by up to 0.5 μB, so the supercell has left the crystal's magnetic state. That bears only on a much dearer site's figure.", "No site between the atoms was calculated. Each cell was relaxed again after the Mg had been pushed 0.3 Å off its place, so that no symmetry could hold it. That lowered the cell's energy by 0.90 eV for the lone Mg on N, and the results above are for that form. A lower form may still have been missed. Zero-point motion and the entropy of vibrations are left out."]}, "run_times": {"this_property": ["Choice of a supercell: 2 s on 16 vCPUs (AMD EPYC).", "r²SCAN single point, 8 runs (spin-polarised): from 4.7 min (28 atoms, 392 k-points) to 13 min (56 atoms, 196 k-points) on 16 vCPUs, summing to 57 min.", "r²SCAN relaxation in a fixed cell, 13 runs (56 atoms, 25 k-points, spin-polarised): from 82 s (5 steps) to 4.5 min (8 steps) on 16 vCPUs, summing to 32 min.", "Together these used 24 vCPU-hours.", "Its runs, timed or not, include those on the perfect crystal, but not any shared ones behind its elements' energies and its competing phases."]}}